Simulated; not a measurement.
{"formula": "Ta8Nb2Al", "space_group": "P-1", "property": "electric field gradients and quadrupole couplings", "method": {"name": "r²SCAN", "program": "dft", "known_error": "In our tests on 74 crystals, 83 quadrupole couplings of various elements lay typically 10% from the measured ones, and within 25% four times in five, though small ones can be far off."}, "notes": ["The gradients are for atoms at rest. Vzz is the tensor's principal value of largest size. A coupling is the size of eQVzz/h, for the isotope's tabulated quadrupole moment Q (Stone, IAEA, INDC(NDS)-0833, 2021). A site's number counts its element's sites in the structure's order.", "Spin–orbit coupling is left out, which can move the gradients at and beside Ta. In our tests it moved some heavy elements' by next to nothing, and Bi's in Bi₂Se₃ by over half."], "caution": "Some of these results are doubtful; see the notes after them.", "structure": {"cell": {"a": 2.851, "b": 7.167, "c": 9.749, "alpha": 92.11, "beta": 95.99, "gamma": 97.58}, "sites": [["Ta", "2i", 0.1754, 0.6358, 0.9099], ["Ta", "2i", 0.2576, 0.4519, 0.3637], ["Ta", "2i", 0.3549, 0.2725, 0.8185], ["Ta", "2i", 0.4503, 0.0916, 0.273], ["Nb", "2i", 0.0823, 0.8164, 0.4521], ["Al", "1a", 0, 0, 0]], "relaxed_in": "r²SCAN", "starting_structure": "a calculated one from the Alexandria database"}, "values": {"sites": {"Ta1": {"Vzz_1e21_V_per_m2": 13.3, "asymmetry": 0.15, "isotope": "181Ta", "quadrupole_coupling_size_MHz": 1019, "highest_NQR_line_MHz": 218}, "Ta2": {"Vzz_1e21_V_per_m2": 2.42, "asymmetry": 0.53, "isotope": "181Ta", "quadrupole_coupling_size_MHz": 186, "highest_NQR_line_MHz": 38.6}, "Ta3": {"Vzz_1e21_V_per_m2": 13.7, "asymmetry": 0.19, "isotope": "181Ta", "quadrupole_coupling_size_MHz": 1049, "highest_NQR_line_MHz": 224}, "Ta4": {"Vzz_1e21_V_per_m2": 14.3, "asymmetry": 0.16, "isotope": "181Ta", "quadrupole_coupling_size_MHz": 1095, "highest_NQR_line_MHz": 234}, "Nb": {"Vzz_1e21_V_per_m2": -1.43, "asymmetry": 0.28, "isotope": "93Nb", "quadrupole_coupling_size_MHz": 11.1, "highest_NQR_line_MHz": 1.84}, "Al": {"Vzz_1e21_V_per_m2": 2.05, "asymmetry": 0.08, "Vzz_axis": "along a (towards a neighbouring Al)", "isotope": "27Al", "quadrupole_coupling_size_MHz": 7.25, "highest_NQR_line_MHz": 2.17}}}, "ground_state": {"method": "r²SCAN", "program": "dft", "energy_above_hull_meV_per_atom": 56, "magnetic_order": "none"}, "notes_on_the_results": {"notes": ["By Löwdin's projections, Al's p orbital along the axis of Vzz holds 0.74 electrons, and the two across it 0.89 each on average. These counts move charge from anions to cations, so they compare only between sites with like neighbours, and to about 0.03 electron. In our tests an imbalance of under 0.2 electron followed the gradient poorly.", "At Ta1, Ta2, Ta3, Ta4 and Nb, a coarser mesh of k-points may change the gradient by up to a quarter, or by 0.04 × 10²¹ V/m² where it is small."]}, "run_times": {"this_property": ["r²SCAN single point with electric field gradients, 2 runs (11 atoms): 16 s (510 k-points) and 30 s (1,056 k-points) on 16 vCPUs (AMD EPYC).", "r²SCAN single point (11 atoms, 510 k-points): 27 s on 16 vCPUs (AMD EPYC).", "Together these used 19 vCPU-minutes."]}}